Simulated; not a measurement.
{"formula": "ZrO2", "space_group": "P2_1/c", "property": "a dopant's or impurity's charge states, levels and formation energy", "of": {"defect": "interstitial H"}, "series": ["Guests between the atoms in ZrO2 (P2_1/c)", "H between the atoms in different crystals"], "results": {"r²SCAN": {"method": {"name": "r²SCAN supercell at one k-point, searched from several starting structures in PBEsol, corrected for its size, and set against HSE06's band edges, with the energies of the states that are stable or nearly so from a larger supercell of 144 atoms", "program": "VASP 6.6.1 for the supercells and the alignment of the band edges, and our DFT code for the host's permittivities, gap in HSE06 and competing phases, with our own scripts for the search, the relaxations and the size correction", "known_error": "As it's run here, 10 levels of interstitial hydrogen were 0.07 eV from measured ones on average, or 25% of their mean depth, and mostly too deep. The tests of the method as it's run here weren't blind: the calculation, and our rules for which values count, were refined after results on those cases had been seen, though nothing was fitted to them. With earlier builds and no larger supercell, a blind test passed our mark on hydrogen in eight semiconductors, whose depths were 0.07 eV from measured ones on average (17% of the mean depth). In wide gaps hydrogen came out deep where a shallow state is also seen. Formation energies were checked only for 8 interstitial 3d metals in Si, and were 0.43 eV (16%) from measured ones on average, and mostly too low.", "formation_energies": "They are VASP's, all lowered by 0.03 eV, which is our DFT code's difference from it on single points at a charge of +1, each with its own elements. That is because VASP's PAW files here are lighter."}, "values": {"host_band_gap_in_HSE06_eV": 5.21, "stable_charges": [1, -1], "transition_levels": [{"charges": "+1/-1", "above_valence_band_eV": 3.91, "below_conduction_band_eV": 1.3}], "formation_energy_with_fermi_level_at_valence_band_top_eV": {"+1": -1.94, "-1": 5.88}, "formation_energy_with_fermi_level_in_mid_gap_eV": 0.66, "growth_for_these_energies": {"favours_the_defect": "most", "chemical_potentials_from_elements_at_0_K_eV": {"H": -0.71}, "in_equilibrium_with": ["H₂ gas at 1000 K and 1 bar"]}}, "bader_charges": {"method": "Bader's partition of r²SCAN's density in our DFT code, on VASP's structures and spins, in units of e. They are usually much smaller than formal charges.", "by_the_cell's_charge": {"+1": {"guest": 0.59, "nearest_neighbours": [{"element": "O", "count": 1, "mean_charge": -1.31, "in_the_perfect_crystal": -1.32}]}, "−1": {"guest": -0.5, "nearest_neighbours": [{"element": "Zr", "count": 3, "mean_charge": 2.63, "in_the_perfect_crystal": 2.69}, {"element": "O", "count": 4, "mean_charge": -1.33, "in_the_perfect_crystal": -1.34}]}}}, "second_code": {"method": "Our DFT code repeated the stable states in r²SCAN as single points on VASP's structures and spins, with its own PAW files and its own energies of the elements. It then searched each for a lower electronic state, with the spin free and the atoms held. The structures, the band edges, any change in a larger supercell and any hydrogen-like estimate are taken from the first calculation, so those aren't checked.", "levels_above_valence_band": {"(+1/−1)": {"VASP_eV": 3.91, "dft_eV": 3.93, "difference_as_percent_of_the_gap": 0.3}}, "formation_energy_from_the_elements_in_mid_gap": {"VASP_eV": -0.02, "dft_eV": -0.05}, "search_by_charge": {"+1": "It found no state more than 0.05 eV lower.", "−1": "It found no state more than 0.05 eV lower."}}}, "HSE06": {"method": {"name": "HSE06 supercell at one k-point, with the atoms relaxed from where r²SCAN left them after a search in PBEsol, and corrected for its size, with r²SCAN's changes of energy in a larger supercell of 144 atoms", "program": "Our DFT code, after the semilocal runs in VASP 6.6.1, with our own scripts for the search, the relaxations and the size correction", "known_error": "As it's run here, 10 levels of interstitial hydrogen were 0.06 eV from measured ones on average, or 23% of their mean depth. The tests of the method as it's run here weren't blind: the calculation, and our rules for which values count, were refined after results on those cases had been seen, though nothing was fitted to them. With an earlier build of VASP, no larger supercell and the atoms held, a blind test passed our mark on hydrogen in eight semiconductors, whose depths were 0.09 eV from measured ones on average (20% of the mean depth). In wide gaps hydrogen came out deep where a shallow state is also seen."}, "values": {"host_band_gap_eV": 5.29, "stable_charges": [1, -1], "transition_levels": [{"charges": "+1/-1", "above_valence_band_eV": 4.03, "below_conduction_band_eV": 1.25}]}}, "DD-RSH-CAM": {"method": {"name": "DD-RSH-CAM supercell at one k-point, with the atoms relaxed from where r²SCAN left them after a search in PBEsol, and corrected for its size, with r²SCAN's changes of energy in a larger supercell of 144 atoms", "program": "Our DFT code, after the semilocal runs in VASP 6.6.1, with our own scripts for the search, the relaxations and the size correction", "known_error": "As it's run here, 10 levels of interstitial hydrogen were 0.18 eV from measured ones on average, or 67% of their mean depth, and mostly too deep. We count that as a miss. The tests of the method as it's run here weren't blind: the calculation, and our rules for which values count, were refined after results on those cases had been seen, though nothing was fitted to them. With an earlier build of VASP, no larger supercell and the atoms held, a blind test passed our mark on hydrogen in eight semiconductors, whose depths were 0.13 eV from measured ones on average (29% of the mean depth). In wide gaps hydrogen came out deep where a shallow state is also seen."}, "values": {"host_band_gap_eV": 6.33, "stable_charges": [1, -1], "transition_levels": [{"charges": "+1/-1", "above_valence_band_eV": 4.76, "below_conduction_band_eV": 1.57}]}}}, "agreement": "The functionals r²SCAN, HSE06 and DD-RSH-CAM agree that this defect can turn positive (a donor level) or negative (an acceptor level), and that it is stable at a charge of +1 and −1. A level counts here however deep it is, and needn't dope the crystal. The one level that can be compared is (+1/−1): r²SCAN, HSE06 and DD-RSH-CAM put it 75%, 76% and 75% of the way up their gaps, and differ by 1% of the gap. These results aren't independent: the hybrids start from r²SCAN's structures and spins, or from each other's, and try no other charge, and r²SCAN takes HSE06's band edges.", "formation_energy_from_the_elements_in_mid_gap": {"about": "The guest comes from its element at 0 K, and any atom that it replaces returns to its own, so no compound limits their chemical potentials. The Fermi level is in the middle of HSE06's gap, and each method has its own lowest charge there. The elements have r²SCAN's structures and magnetic orders in each method, but for weak moments and moves worth under 0.05 eV, and any change that r²SCAN found in a larger supercell is added in each. Unless it's noted otherwise, the r²SCAN and rev-vdW-DF2 values are VASP's, shifted by our DFT code's difference from it on single points in r²SCAN. The HSE06 value comes from the same code and supercells as its levels, with no dispersion forces. The rev-vdW-DF2 value comes from single points in VASP on r²SCAN's structures and spins, at each charge within 0.5 eV of the lowest in r²SCAN. HSE06's and rev-vdW-DF2's formation energies haven't been checked against measurements.", "r²SCAN": {"program": "VASP, shifted towards our DFT code", "charge": 1, "energy_eV": -0.05}, "HSE06": {"program": "our DFT code", "charge": 1, "energy_eV": -0.14, "by_charge_with_fermi_level_at_valence_band_top_eV": {"+1": -2.78, "−1": 5.29}}, "rev-vdW-DF2": {"program": "VASP, shifted towards our DFT code", "charge": 1, "energy_eV": 0.06}, "agreement": {"on_the_sign": "too near zero to tell", "spread_eV": 0.2}}, "explaining_quantities": {"about": "These are for the first supercell, and the charges that came out stable, except those whose energy is only an estimate. Each functional relaxes from the last one's structure, and stops once it's predicted to gain under 8 meV more (16 in r²SCAN, after its first step), so distances may be a few hundredths of an Å off its own minimum, or still the last one's. One k-point can split bonds that should be equal, by as much as 6% for a soft centre in a narrow gap, and so a splitting of that size doesn't show a real distortion. A guest's move off its site may be false too. Orbitals are Kohn–Sham ones at the supercell's one k-point, which misses the band edges, and count from that functional's own valence-band top with no correction for the cell's charge, so they aren't transition levels. The nearest atoms needn't all be bonded.", "host_band_edges_on_r²SCAN's_structure_with_the_mean_potentials_aligned": {"r²SCAN": {"valence_band_top_eV": 0.0, "conduction_band_bottom_eV": 4.15}, "HSE06": {"valence_band_top_eV": -0.7, "conduction_band_bottom_eV": 4.51}}, "host_static_permittivity_in_r²SCAN_principal_values": [16.5, 21.0, 22.8], "r²SCAN": {"moments_and_shares": "within VASP's atomic spheres", "by_charge": {"+1": {"no_atom_moved_in_this_functional": true, "nearest_atoms_Å": {"O": [1.0, 1.88, 2.23], "Zr": [2.36]}, "largest_move_of_a_host_atom_Å": 0.24, "the_cell's_moment_μB": 0, "highest_filled_orbital": {"eV": -0.08, "percent_on_the_guest": 0}, "lowest_empty_orbital": {"eV": 4.29, "percent_on_the_guest": 0}}, "-1": {"no_atom_moved_in_this_functional": true, "nearest_atoms_Å": {"Zr": [2.01, 2.13, 2.28], "O": [2.13, 2.16, 2.16, 2.33]}, "largest_move_of_a_host_atom_Å": 0.37, "the_cell's_moment_μB": 0, "highest_filled_orbital": {"eV": 0.99, "percent_on_the_guest": 23}, "lowest_empty_orbital": {"eV": 4.36, "percent_on_the_guest": 0}}}}, "HSE06": {"moments_and_shares": "Hirshfeld's and Voronoi's, in our DFT code", "by_charge": {"+1": {"nearest_atoms_Å": {"O": [0.98, 1.89, 2.26], "Zr": [2.34]}, "largest_move_of_a_host_atom_Å": 0.24, "the_cell's_moment_μB": 0, "highest_filled_orbital": {"eV": -0.09, "percent_on_the_guest": 0}, "lowest_empty_orbital": {"eV": 5.43, "percent_on_the_guest": 1}}, "-1": {"nearest_atoms_Å": {"Zr": [1.98, 2.11, 2.3], "O": [2.12, 2.17, 2.18, 2.3]}, "largest_move_of_a_host_atom_Å": 0.37, "the_cell's_moment_μB": 0, "highest_filled_orbital": {"eV": 1.06, "percent_on_the_guest": 37}, "lowest_empty_orbital": {"eV": 5.49, "percent_on_the_guest": 0}}}}, "DD-RSH-CAM": {"moments_and_shares": "Hirshfeld's and Voronoi's, in our DFT code", "by_charge": {"+1": {"nearest_atoms_Å": {"O": [0.96, 1.9, 2.3], "Zr": [2.33]}, "largest_move_of_a_host_atom_Å": 0.26, "the_cell's_moment_μB": 0, "highest_filled_orbital": {"eV": -0.08, "percent_on_the_guest": 0}, "lowest_empty_orbital": {"eV": 6.45, "percent_on_the_guest": 1}}, "-1": {"nearest_atoms_Å": {"Zr": [2.0, 2.13, 2.31], "O": [2.12, 2.18, 2.18, 2.29]}, "largest_move_of_a_host_atom_Å": 0.34, "the_cell's_moment_μB": 0, "highest_filled_orbital": {"eV": 1.4, "percent_on_the_guest": 41}, "lowest_empty_orbital": {"eV": 6.54, "percent_on_the_guest": 0}}}}}, "structure": {"host": {"relaxed_in": "r²SCAN", "relaxed_by": "our DFT code", "cell": {"a": 5.153, "b": 5.225, "c": 5.33, "beta": 99.41}, "sites": [["Zr", "4e", 0.2239, 0.0421, 0.2903], ["O", "4e", 0.0504, 0.7427, 0.5221], ["O", "4e", 0.4311, 0.167, 0.6554]], "starting_structure": "a measured one from the Crystallography Open Database"}, "defect_in_r²SCAN": {"supercell_vectors_Å": [[6.014, -5.225, -5.27], [6.014, 5.225, -5.27], [3.43, 0.0, 10.51]], "the_16_nearest_atoms_from_the_guest_by_charge_Å": {"+1": [["O", -0.36, -0.83, 0.42], ["O", -0.97, 1.55, -0.42], ["O", 1.39, 1.2, 1.27], ["Zr", -2.33, 0.13, 0.29], ["O", 1.83, 1.12, -1.35], ["Zr", 0.33, -0.33, 2.55], ["O", -1.44, 0.71, 2.19], ["Zr", 0.82, -2.61, -0.18], ["O", 1.84, -1.49, 1.49], ["O", 0.02, -1.89, -2.07], ["Zr", 0.75, 2.71, -0.14], ["O", 2.34, -1.41, -1.14], ["Zr", 3.0, 0.08, 0.28], ["Zr", 1.19, -0.35, -2.78], ["O", -0.55, 0.74, -3.05], ["O", -2.84, -1.38, -1.13]], "-1": [["Zr", -0.09, 1.97, 0.38], ["Zr", 0.36, -0.08, -2.09], ["O", 1.74, 1.06, -0.62], ["O", -1.49, 0.8, 1.35], ["O", 1.09, -1.67, -0.83], ["Zr", 2.07, -0.5, 0.81], ["O", -0.8, 1.53, -1.56], ["O", 1.04, 1.02, 2.08], ["O", 0.55, -1.65, 1.84], ["O", -1.79, -1.99, 0.15], ["O", -1.38, -1.16, -2.45], ["Zr", -0.53, -0.06, 3.09], ["Zr", -0.08, -3.14, 0.44], ["Zr", -3.01, -0.5, 0.89], ["O", -1.81, 3.21, 0.12], ["O", -2.21, -1.18, 2.76]]}}}, "notes": {"on all the methods": ["Charges from +1 to −1 were calculated, in a supercell of 72 atoms whose images lie 9.6 Å apart. There, at one mean-value k-point, away from Γ, VASP relaxed 45 defect structures with PBEsol, and then, with r²SCAN, the best at each charge that the defect held. A relaxation stops, often at its first step in the second functional, once it is predicted to gain under 4 meV more in the first or 8 meV in the second (16 after its first step), and that gain is counted. One that runs out of steps may have up to 50 meV left. The size correction (after Kumagai and Oba) uses a static permittivity of 17 to 23 by axis. Of the structures in PBEsol, 24 began from random places, at charges of +1 and −1, and five of these came to no usable end. Where PBEsol left other forms near the best there, the lowest few were relaxed in r²SCAN too. Last, two in PBEsol began from the best structure of a nearby charge. That stage found no clearly lower state that is counted. Since the first supercell's size can decide between close structures, one more of them, at a charge of −1, was relaxed in r²SCAN in a larger one too. No clearly lower state came of that.", "Only its likeliest places and some random ones were calculated, so a lower one may have been missed.", "Only the nearest neighbours are listed, so longer bonds may be left out.", "Every value leaves out spin–orbit coupling, which in r²SCAN hardly changes the host's gap.", "The host was relaxed with its symmetry kept. On a coarser k-mesh that both codes took, VASP's gap with the supercell's PAW files differs from our DFT code's in HSE06 by +0.003 eV (+0.1%), and in DD-RSH-CAM by +0.014 eV (+0.2%).", "DD-RSH-CAM's share of exact exchange comes from the electronic permittivity in r²SCAN, and wasn't made self-consistent. Fitted to the screening in the random-phase approximation on r²SCAN's bands, its inverse range is 1.47 Å⁻¹.", "The search can still miss a lower structure. In 91 settled defects of a random sample, twelve further random starting structures at each charge that they held lowered the least energy at some Fermi level by over 0.1 eV in 11, in r²SCAN's first supercell. The median of those falls was 0.4 eV (17% of the gap), and the largest 1.9 eV. Counting unstable charges too, 27 of 424 states fell by over 0.1 eV. This record's values include no such further random structures.", "To scale any error here, 0.1 eV is 1.9% of this crystal's gap in HSE06. The tests and other runs of ours that the methods' notes cite mostly used earlier builds of the programs."], "on r²SCAN": ["Aligned by the mean electrostatic potential, HSE06's valence-band top lies 0.70 eV below r²SCAN's, and its conduction-band bottom 0.36 eV above r²SCAN's, whose gap is 4.15 eV with the supercell's settings. Unless it is said below, a deep level stays put while those edges move, so its depth changes by that edge's shift.", "With r²SCAN, VASP also relaxed the states that are stable or nearly so in a larger supercell, of 144 atoms whose images lie 12.5 Å apart, and corrected them likewise. That changed their energies by −0.01 eV at +1 and 0.00 eV at −1. The results include those changes, while the structures are the first cell's. Any other charge takes the change of the nearest one that was repeated. Counting from the valence-band top, the first cell alone gave (+1/−1) at 3.91 eV.", "The level (+1/−1) takes more than one electron at once (negative U), and there the charge 0 lies 0.83 eV higher with its electron self-trapped (and its self-interaction taken out).", "At a charge of +1, it has 1 O at 1.00 Å. At a charge of −1, it has 3 Zr at 2.01 to 2.28 Å and 4 O at 2.13 to 2.33 Å.", "These further numbers aren't settled. The distortion that traps the electron costs 0.69 eV, so that its light would peak at 4.06 eV.", "With the Fermi level at the valence-band top, the formation energy is 2.80 eV at a charge of 0. By these runs that charge is never stable.", "H₂ is taken as no richer than at 1000 K and 1 bar, and all else is at 0 K. With the Fermi level less than 1.94 eV above the valence-band top its energy is below zero, so it would form until it had pushed the Fermi level back.", "HSE06 often makes so wide a gap too narrow, by a few tenths of an eV or, in the widest, by over 2 eV, so levels may lie further from one edge or both than is given, and one just inside the true gap may be missed. The edges' error also passes into the formation energies of charged states, and of those with a shallow or localised carrier.", "The chemical potentials rest on energies at 0 K in r²SCAN, by our DFT code, of the elements, the host and any competing phases, each relaxed within its symmetry and searched for lower magnetic states in small cells. Those phases were picked from lists of known and predicted crystals by earlier calculations and learned potentials' estimates, so one may have been missed. Unmeasured cells that seem to be only the host with a little of the guest weren't counted."], "on HSE06": ["Our DFT code then relaxed the perfect cell and three of the defect's structures in HSE06, on the same lattice. The perfect cell's atoms moved by up to 0.01 Å, which gained 0.04 eV, and the defect's structures were given the same moves beforehand. The valence-band top and the gap of 5.29 eV are HSE06's by our DFT code for the crystal's own cell, whose atoms were relaxed likewise, but on a k-mesh and with its symmetry kept. That widened the gap by 0.08 eV.", "At each structure's end our DFT code searched for a lower electronic state, with the net spin free. The atoms were held in that search, so it can miss a state that is lower only once they have moved. For the states that count it found none more than 0.03 eV lower.", "With r²SCAN, VASP also relaxed the states that are stable or nearly so in a larger supercell, of 144 atoms whose images lie 12.5 Å apart, and corrected them likewise. That changed their energies by −0.01 eV at +1 and 0.00 eV at −1. HSE06 wasn't run in that cell, and its energies at those charges are given the same changes. Any other charge takes the change of the nearest one that was repeated.", "As the Fermi level rises through the gap, the defect's charge goes from +1 to −1. (+1/−1) lies 4.03 eV above the valence-band top and 1.25 eV below the conduction-band bottom. It takes more than one electron at once (negative U), and there the charge 0 lies 1.01 eV higher.", "Counting from the valence-band top, the study from r²SCAN's energies, in HSE06's gap of 5.21 eV on r²SCAN's structure, has (+1/−1) at 3.91 eV.", "At a charge of +1, it has 1 O at 0.98 Å. At a charge of −1, it has 3 Zr at 1.98 to 2.30 Å and 4 O at 2.12 to 2.30 Å.", "The defect's own relaxation in HSE06 gained 0.03 eV at +1, 0.03 eV at 0 and 0.01 eV at −1.", "From H₂ gas at 1000 K and 1 bar, whatever else that would form, H⁺ costs −2.07 eV with the Fermi level at the valence-band top.", "HSE06 often makes so wide a gap too narrow, by a few tenths of an eV or, in the widest, by over 2 eV, so levels may lie further from one edge or both than is given, and one just inside the true gap may be missed."], "on DD-RSH-CAM": ["Our DFT code then relaxed the perfect cell and three of the defect's structures in DD-RSH-CAM, on the same lattice. The perfect cell's atoms moved by up to 0.06 Å, which gained 0.17 eV, and the defect's structures were given the same moves beforehand. The valence-band top and the gap of 6.33 eV are DD-RSH-CAM's by our DFT code for the crystal's own cell, whose atoms were relaxed likewise, but on a k-mesh and with its symmetry kept. That widened the gap by 0.17 eV. DD-RSH-CAM's share of exact exchange falls from 100% at short range to 21% at long range, which is the inverse of the crystal's electronic permittivity, and is half way between at 0.3 Å. Where a band edge is made of d levels whose shell isn't full, DD-RSH-CAM's gap can be far too wide: by 1 to 3 eV in the monoxides from MnO to NiO (Liu et al., 2020, J. Phys.: Condens. Matter 32, 015502). In our tests it is 0.7 eV too wide in TiO₂, whose shell is empty, and in LiCoO₂, whose cobalt has no moment, it is 6.5 eV where HSE06 gives 4.2.", "At each structure's end our DFT code searched for a lower electronic state, with the net spin free. The atoms were held in that search, so it can miss a state that is lower only once they have moved. For the states that count it found none more than 0.03 eV lower.", "With r²SCAN, VASP also relaxed the states that are stable or nearly so in a larger supercell, of 144 atoms whose images lie 12.5 Å apart, and corrected them likewise. That changed their energies by −0.01 eV at +1 and 0.00 eV at −1. DD-RSH-CAM wasn't run in that cell, and its energies at those charges are given the same changes. Any other charge takes the change of the nearest one that was repeated.", "As the Fermi level rises through the gap, the defect's charge goes from +1 to −1. (+1/−1) lies 4.76 eV above the valence-band top and 1.57 eV below the conduction-band bottom. It takes more than one electron at once (negative U), and there the charge 0 lies 0.99 eV higher.", "Counting from the valence-band top, the study from r²SCAN's energies, in HSE06's gap of 5.2 eV, has (+1/−1) at 3.91 eV. That puts (+1/−1) 1.30 eV below HSE06's conduction-band bottom.", "At a charge of +1, it has 1 O at 0.96 Å. At a charge of −1, it has 3 Zr at 2.00 to 2.31 Å and 4 O at 2.12 to 2.29 Å.", "The defect's own relaxation in DD-RSH-CAM gained 0.16 eV at +1, 0.13 eV at 0 and 0.02 eV at −1.", "From H₂ gas at 1000 K and 1 bar, whatever else that would form, H⁺ costs −2.83 eV with the Fermi level at the valence-band top."]}, "run_times": ["HSE06 single point, with a search for lower states, in our DFT code (72 atoms): 25 s on one H200.", "HSE06 relaxation, with a search for lower states, in our DFT code, 4 runs (72 to 73 atoms): 11 to 20 s each on one H200.", "HSE06 band edges of the host in our DFT code (12 atoms): 12 s on 16 vCPUs (AMD EPYC).", "HSE06 relaxation of the host's own cell in our DFT code (12 atoms): 41 s on 8 vCPUs (AMD EPYC).", "HSE06 band edges of the host in our DFT code (12 atoms): 31 s on 8 vCPUs (Intel Xeon).", "DD-RSH-CAM single point, with a search for lower states, in our DFT code (72 atoms): 23 s on one H200.", "DD-RSH-CAM relaxation, with a search for lower states, in our DFT code, 4 runs (72 to 73 atoms): 24 to 33 s each on one H200.", "DD-RSH-CAM band edges of the host in our DFT code (12 atoms): 20 s on 16 vCPUs (AMD EPYC).", "DD-RSH-CAM relaxation of the host's own cell in our DFT code (12 atoms): 230 s on 8 vCPUs (Intel Xeon).", "DD-RSH-CAM band edges of the host in our DFT code (12 atoms): 51 s on 8 vCPUs (AMD EPYC).", "HSE06 single point of a reference in our DFT code (2 atoms): 5 s on 8 vCPUs (AMD EPYC).", "DD-RSH-CAM single point of a reference in our DFT code (2 atoms): 7 s on 8 vCPUs (AMD EPYC).", "r²SCAN single point, with a search for lower states, in our DFT code, 3 runs (72 to 73 atoms): 46 to 47 s each on 8 vCPUs (AMD EPYC).", "r²SCAN single point of a reference in our DFT code (2 atoms): 4 s on 8 vCPUs (AMD EPYC)."]}